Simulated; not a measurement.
{"formula": "Eu2HoTaO6", "space_group": "P2_1/c", "property": "electronic permittivity and Born charges", "method": {"name": "HSE06 perturbation theory, with the ions held, on the structure from r²SCAN, in its magnetic order", "program": "our DFT code", "known_error": "In our tests of HSE06 on 15 magnetic insulators, beside four in which it gave no value or didn't finish, the electronic permittivity was typically 6% from the measured one, and no crystal's mean error was much over 10%, except in two compounds of Eu, whose values were 20 and 51% too high, but no tested crystal had 4f in the core."}, "notes": ["The indices and the reflectance, at normal incidence, hold well below the gap and above the vibrations, and the polarisability is by Clausius and Mossotti's relation. A single permittivity is a mean over directions, and the single index and the reflectance follow from the mean electronic permittivity. The principal indices are listed lowest first, and the birefringence is their spread.", "Tensors have x along a and y in the plane of a and b, and a Born tensor is that of the atom at its site's listed position, with a row for each direction of the field. An element's sites are numbered in the structure's order.", "The structure's stability wasn't tested in HSE06.", "The remaining notes are on the crystal's structure and ground state.", "Ho is calculated as trivalent, with its 4f electrons held in the core, so their moment and levels are left out. Its PAW file is pslibrary's, regenerated with an added f projector that was set by agreement with VASP.", "r²SCAN can make the volume of a compound of divalent Eu 5% too small.", "r²SCAN puts europium's filled 4f states too high, so the real gap may be much wider than r²SCAN's.", "r²SCAN can choose the wrong magnetic order, or give one to a crystal that really has none."], "caution": "Some of these results are doubtful; see the notes after them.", "values": {"electronic_permittivity": 4.44, "refractive_index": 2.11, "principal_refractive_indices": [2.095, 2.114, 2.114], "birefringence": 0.019, "reflectance_below_the_gap": 0.127, "electronic_polarisability_Å3_per_formula_unit": 17.6, "electronic_permittivity_tensor": [[4.45, 0, -0.03], [0, 4.47, 0], [-0.03, 0, 4.41]], "born_charges_e": [{"site": "Eu", "mean": 2.48, "tensor": [[2.6, -0.13, -0.06], [-0.15, 2.49, 0.02], [0.03, 0.06, 2.35]]}, {"site": "Ho", "mean": 4.53, "tensor": [[4.51, -0.29, 0.48], [0.13, 4.57, 0.1], [-0.28, 0.19, 4.53]]}, {"site": "Ta", "mean": 6.75, "tensor": [[6.72, -0.21, -0.36], [-0.12, 6.74, -0.15], [0, -0.23, 6.77]]}, {"site": "O1", "mean": -2.71, "tensor": [[-2.2, -0.12, -0.36], [-0.16, -1.88, 0.11], [-0.32, 0.13, -4.04]]}, {"site": "O2", "mean": -2.7, "tensor": [[-3.21, 1.03, 0.14], [1.0, -2.91, -0.04], [0.18, -0.06, -1.98]]}, {"site": "O3", "mean": -2.71, "tensor": [[-2.8, -0.99, 0.21], [-1.07, -3.35, 0.32], [0.24, 0.32, -1.97]]}]}, "structure": {"cell": {"a": 5.75, "b": 5.871, "c": 9.983, "beta": 124.93}, "sites": [["Eu", "4e", 0.2621, 0.0456, 0.7497], ["Ho", "2a", 0, 0, 0], ["Ta", "2d", 0.5, 0, 0.5], ["O", "4e", 0.1738, 0.0275, 0.2649], ["O", "4e", 0.2694, 0.6962, 0.0464], ["O", "4e", 0.3582, 0.2233, 0.0509]], "relaxed_in": "r²SCAN", "starting_structure": "a calculated one from the Materials Project"}, "ground_state": {"method": "r²SCAN", "program": "our DFT code", "energy_above_hull_meV_per_atom": 0, "magnetic_order_without_the_4f_moments_of_Ho": "antiferromagnetic"}, "notes_on_the_results": {"notes": ["Where the gap without exact exchange is narrow or closed, as it is here, HSE06's electronic permittivity can be far off.", "The remaining notes are on the crystal's structure and ground state.", "Learned potentials relaxed some other structures of this formula and put them higher, and DFT didn't calculate them, so one may still be lower.", "Going by its formulas, the lowest mixture of competing phases holds more trivalent Eu than the crystal does. r²SCAN binds that ion too weakly, and so puts the crystal too low against that mixture.", "A further run in VASP shows that spin–orbit coupling may open, close or invert a gap in the ground state."]}, "run_times": {"this_property": ["Our DFT code, HSE06 single point (20 atoms, 36 k-points, spin-polarised): 4.5 min on 16 vCPUs (AMD EPYC).", "Our DFT code, HSE06 DFPT permittivity and Born charges with their ground state (20 atoms, 36 k-points, spin-polarised): 80 min on 32 vCPUs (Intel Xeon).", "Together these used 44 vCPU-hours."]}}